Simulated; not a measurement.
{"formula": "YTiO3F", "space_group": "C2/m", "property": "phonon spectrum", "method": {"name": "harmonic phonons by finite displacements in r²SCAN", "program": "The DFT code for the forces and phonopy 4.13 for the interpolation, with our own scripts for the force constants and sums", "known_error": "In our tests of r²SCAN on insulators without moments, the highest optical frequency at Γ, without any longitudinal shift, was typically 1.3% from the measured one (91 crystals) and the entropy at 298 K 1.2% (62), with nine in ten within about 6 and 4%, but one soft polar mode was 30% too low."}, "notes": ["The force constants are from frozen waves at 6 distinct wavevectors, on a superlattice that is at least 7 Å across.", "The LO–TO splitting is from Born charges and ε∞ found by perturbation theory with r²SCAN.", "The optical frequencies at Γ are without the shift of the longitudinal modes.", "The sums over the modes are given whether or not the crystal survives to each temperature, and leave out anharmonicity and thermal expansion.", "An instability between the calculated wavevectors could be missed, as could a weak one to a uniform strain.", "The Debye temperature is that of a Debye spectrum with the same mean frequency, and can lie far from the usual one, which rests on the sound waves.", "The dispersion's lines are in the reciprocal axes of the conventional cell, and run from Γ up to the wave that doubles the primitive cell. A point with * is interpolated, which is least sure for the lowest branches, and can make a real mode imaginary. At ζ = 0 the longitudinal modes have their shift for that direction. On a superlattice under 10 Å across, a low mode with * can be off by half or more, as one was in our test of HfVGe. Here the interpolation may well make the lowest modes too soft.", "Wavevectors q are in the reciprocal axes of the conventional cell.", "The remaining notes are on the crystal's structure and ground state.", "In a wide-gap oxide of Ti, V, Nb, Ta, Mo or W, the gap in r²SCAN is typically 0 to 15% below the measured edge of absorption, by our tests."], "caution": "Some of these results are doubtful; see the notes after them.", "structure": {"cell": {"a": 9.974, "b": 3.73, "c": 9.06, "beta": 105.25}, "sites": [["Y", "4i", 0.2376, 0, 0.1812], ["Ti", "4i", 0.384, 0, 0.5801], ["O", "4i", 0.1736, 0, 0.4306], ["O", "4i", 0.3625, 0, 0.779], ["O", "4i", 0.4256, 0, 0.3678], ["F", "4i", 0.1595, 0, 0.9232]], "relaxed_in": "r²SCAN", "starting_structure": "a calculated one, made by putting other elements into a structure from the Materials Project or the Crystallography Open Database and relaxing it with the learned potential PET-OMat"}, "values": {"has_imaginary_modes": false, "highest_frequency_cm-1": 845, "optical_frequencies_at_gamma_cm-1": [115, 117, 142, 150, 161, 167, 192, 201, 201, 215, 252, 260, 262, 264, 279, 301, 332, 333, 361, 363, 396, 406, 412, 468, 488, 491, 544, 562, 575, 637, 639, 737, 777], "highest_longitudinal_frequency_at_gamma_cm-1": 845, "frequencies_at_zone_boundary_cm-1": {"q = (0, 0, 1/2)": [34, 54, 90, 94, 96, 140, 147, 156, 166, 198, 199, 202, 227, 236, 257, 266, 267, 282, 329, 339, 340, 364, 395, 406, 412, 446, 468, 491, 491, 544, 562, 627, 638, 639, 777, 795], "q = (1, 0, 0)": [62, 84, 91, 114, 116, 119, 143, 165, 168, 184, 197, 205, 242, 247, 258, 267, 291, 301, 307, 321, 343, 351, 357, 388, 406, 456, 466, 478, 478, 517, 544, 639, 656, 695, 757, 832], "q = (1, 0, 1/2)": [64, 84, 99, 100, 116, 125, 127, 151, 174, 196, 207, 209, 250, 255, 262, 264, 282, 292, 293, 330, 332, 354, 373, 378, 406, 455, 455, 466, 499, 520, 544, 639, 640, 705, 771, 825], "q = (1/2, 1/2, 0)": [99, 115, 127, 141, 151, 164, 181, 181, 205, 205, 210, 239, 261, 265, 269, 302, 304, 320, 330, 343, 348, 361, 367, 376, 433, 442, 453, 479, 544, 561, 563, 578, 658, 710, 792, 792], "q = (1/2, 1/2, 1/2)": [103, 116, 128, 141, 146, 161, 174, 181, 191, 202, 232, 240, 251, 268, 280, 299, 302, 321, 337, 343, 354, 358, 359, 370, 430, 446, 457, 480, 551, 553, 562, 581, 656, 712, 791, 792]}, "dispersion_cm-1": {"(ζ, 0, 0)": {"ζ = 0": [0, 0, 0, 115, 117, 142, 150, 162, 167, 192, 201, 201, 215, 260, 262, 264, 279, 280, 302, 332, 359, 363, 372, 396, 406, 454, 467, 488, 491, 544, 569, 637, 639, 659, 777, 844], "ζ = 1/2*": [41, 48, 79, 114, 119, 124, 162, 164, 168, 170, 195, 208, 240, 247, 259, 261, 266, 299, 303, 333, 348, 354, 381, 389, 406, 445, 467, 476, 502, 527, 545, 639, 648, 695, 757, 842], "ζ = 1": [62, 84, 91, 114, 116, 119, 143, 165, 168, 184, 197, 205, 242, 247, 258, 267, 291, 301, 307, 321, 343, 351, 357, 388, 406, 456, 466, 478, 478, 517, 544, 639, 656, 695, 757, 832]}, "(0, ζ, 0)": {"ζ = 0": [0, 0, 0, 115, 117, 142, 154, 161, 183, 192, 201, 201, 215, 252, 260, 262, 277, 279, 301, 332, 333, 361, 363, 396, 412, 467, 488, 491, 541, 562, 575, 637, 639, 737, 754, 777], "ζ = 1/2*": [100, 112, 114, 144, 153, 171, 182, 185, 189, 194, 222, 234, 263, 265, 269, 306, 310, 323, 326, 345, 352, 353, 363, 389, 418, 451, 453, 479, 542, 563, 565, 582, 654, 710, 789, 793], "ζ = 1": [62, 84, 91, 114, 116, 119, 143, 165, 168, 184, 197, 205, 242, 247, 258, 267, 291, 301, 307, 321, 343, 351, 357, 388, 406, 456, 466, 478, 478, 517, 544, 639, 656, 695, 757, 832]}, "(0, 0, ζ)": {"ζ = 0": [0, 0, 0, 115, 117, 142, 150, 167, 168, 192, 201, 203, 215, 256, 260, 262, 264, 279, 332, 333, 344, 363, 396, 403, 406, 454, 467, 488, 491, 544, 562, 627, 637, 639, 777, 796], "ζ = 1/4*": [23, 34, 56, 106, 108, 141, 153, 163, 167, 194, 198, 202, 220, 248, 259, 265, 266, 281, 329, 337, 342, 363, 395, 406, 408, 450, 468, 490, 491, 544, 562, 627, 637, 639, 777, 795], "ζ = 1/2": [34, 54, 90, 94, 96, 140, 147, 156, 166, 198, 199, 202, 227, 236, 257, 266, 267, 282, 329, 339, 340, 364, 395, 406, 412, 446, 468, 491, 491, 544, 562, 627, 638, 639, 777, 795]}}, "density_of_states": {"bin_width_cm-1": 50, "percent_of_modes": [1, 4, 10, 12, 10, 10, 12, 10, 4, 6, 4, 6, 2, 2, 3, 3, 2]}, "mean_frequency_cm-1": 350, "mean_frequency_by_element_cm-1": {"Y": 186, "Ti": 327, "O": 442, "F": 259}, "debye_temperature_of_the_mean_frequency_K": 671, "widest_gap_cm-1": 0, "zero_point_energy_meV_per_atom": 65.0, "vibrational_free_energy_meV_per_atom": {"50 K": 65, "100 K": 63, "200 K": 55, "298 K": 38, "600 K": -48, "1000 K": -219}, "vibrational_entropy_J_per_K_mol_atoms": {"50 K": 1.1, "100 K": 4.5, "200 K": 12.5, "298 K": 19.5, "600 K": 34.6, "1000 K": 46.7}, "isochoric_heat_capacity_J_per_K_mol_atoms": {"50 K": 2.5, "100 K": 7.8, "200 K": 15.5, "298 K": 19.3, "600 K": 23.2, "1000 K": 24.3}, "isochoric_specific_heat_at_298_K_J_per_g_K": 0.569, "mean_on_site_force_constant_N_per_m": {"Y": 245, "Ti": 383, "O": 221, "F": 84}, "rms_displacement_along_one_axis_at_298_K_Å": null, "rms_displacement_along_one_axis_at_0_K_Å": null, "rms_displacement_by_axis_at_298_K_Å": null}, "ground_state": {"method": "r²SCAN", "program": "dft", "energy_above_hull_meV_per_atom": 38, "magnetic_order": "none"}, "notes_on_the_results": {"notes": ["No mode is imaginary at the wavevectors that were calculated. Between them the interpolation dips to 12i cm⁻¹ in a few modes, which is probably its own error.", "The zone's boundary is listed only where a wave doubles the cell. The softest mode there has 43% of its kinetic energy on Y, 27% on Ti and 27% on O, and moves the atoms mostly along a.", "The spectrum has no gap wider than 6 cm⁻¹.", "The displacements are unsettled and may be far off, and the sums at 50 to 200 K are less sure than the rest, since they rest on the longest waves, which the interpolation makes too soft."]}, "run_times": {"this_property": ["r²SCAN single point, 97 runs: from 10 s (12 atoms, 64 k-points) to 40 s (24 atoms, 32 k-points) on 4 vCPUs (AMD EPYC), summing to 42 min.", "r²SCAN DFPT permittivity and Born charges with their ground state (12 atoms, 72 k-points, further k-points of its own for the field's response): 25 s on 4 vCPUs (Intel Xeon Platinum 8488C).", "phonopy, phonon spectrum and thermal properties from given force constants (12 atoms): 6 s on 4 vCPUs (AMD EPYC).", "phonopy, phonon density of states from given force constants (12 atoms): 3 s on 4 vCPUs (AMD EPYC).", "phonopy, phonon dispersion from given force constants (12 atoms): 2 s on 4 vCPUs (AMD EPYC).", "Together these used 2.8 vCPU-hours."]}}